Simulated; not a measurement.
{"formula": "RbNaAgH3", "space_group": "P2_1/m", "property": "effective masses", "method": {"name": "r²SCAN without spin–orbit coupling or phonons, as the bare bands' conductivity masses, averaged over each edge's carriers at 300 K", "program": "The DFT code and BoltzTraP2 26.3.1", "known_error": "In our tests against HSE06 with spin–orbit coupling, r²SCAN's mean masses were 8% off for the electrons of 12 semiconductors and 13% off for the holes of nine, which were mostly too light."}, "notes": ["A carrier's mass is the harmonic mean over directions.", "The distance to the next band is the least at one k-point, among the states within 0.1 eV of the edge.", "Coordinates of k are in the reciprocal axes of the conventional cell.", "The remaining notes are on the crystal's structure and ground state.", "The gap in r²SCAN is typically 20 to 30% too narrow, by our tests."], "caution": "The crystal's structure or ground state is in some doubt; see the notes after the results.", "values": {"electron_mass_mₑ": 0.63, "electron_masses_by_direction_mₑ": {"along b": 0.27, "at 8° from c": 1.2, "at 8° from the normal to the bc plane": 6.1}, "electron_density_of_states_mass_mₑ": 2.7, "effective_density_of_conduction_states_at_300_K_per_cm3": 1.1e+20, "conduction_bottom_at": "near k = (0.2, 0.38, −0.53)", "distance_to_the_next_conduction_band_eV": 0.79, "hole_mass_mₑ": 1.4, "hole_masses_by_direction_mₑ": {"along b": 0.55, "at 5° from [101]": 3.9, "at 5° from [10−1]": 7.4}, "hole_density_of_states_mass_mₑ": 3.8, "effective_density_of_valence_states_at_300_K_per_cm3": 1.9e+20, "valence_top_at": "near k = (0.06, 0.27, 0)", "distance_to_the_next_valence_band_eV": 0.3}, "structure": {"cell": {"a": 8.215, "b": 3.645, "c": 8.093, "beta": 106.89}, "sites": [["Rb", "2e", 0.22, 0.25, 0.2286], ["Na", "2e", 0.6405, 0.25, 0.1461], ["Ag", "2e", 0.0724, 0.25, 0.6302], ["H", "2e", 0.1316, 0.25, 0.8556], ["H", "2e", 0.5434, 0.25, 0.8445], ["H", "2e", 0.8539, 0.25, 0.4592]], "relaxed_in": "r²SCAN", "starting_structure": "a calculated one from the Alexandria database"}, "ground_state": {"method": "r²SCAN", "program": "dft", "energy_above_hull_meV_per_atom": 63, "magnetic_order": "none"}, "notes_on_the_results": {"notes": ["The remaining notes are on the crystal's structure and ground state.", "Started from a learned potential's guess instead, DFT relaxes the crystal into another form, with space group P2_1/m and 19.04 Å³ per atom, which is 8 meV per atom lower, and which the energy above the hull doesn't count."]}, "run_times": {"this_property": ["r²SCAN single point with band energies, 5 runs (12 atoms, 40 k-points): from 4 s (bands at 72 k-points) to 15 s (bands at 320 k-points) on 16 vCPUs, summing to 54 s.", "r²SCAN single point with band energies (12 atoms, 40 k-points, bands at 2 k-points): 10 s on 4 vCPUs (Intel Xeon).", "BoltzTraP2, band interpolation and Boltzmann transport (12 atoms, 4 bands, 586 irreducible k-points): 6 s on 4 vCPUs (AMD EPYC).", "Together these used 15 vCPU-minutes."]}}